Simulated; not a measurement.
{"formula": "Zr2FePdCu2In2", "space_group": "P-4m2", "property": "electric field gradients and quadrupole couplings", "method": {"name": "r²SCAN", "program": "our DFT code", "known_error": "In our tests on 74 crystals, none a known magnet or with a U, 83 quadrupole couplings lay typically 10% from the measured ones, but small ones can be far off, and in four salts with nearly degenerate d orbitals Fe's Mössbauer splittings were mostly 1.6 to 3 times too large."}, "notes": ["The gradients are for atoms at rest. Vzz is the tensor's principal value of largest size. A coupling is the size of eQVzz/h, for the isotope's tabulated quadrupole moment Q (Stone, IAEA, INDC(NDS)-0833, 2021). A site's number counts its element's sites in the structure's order.", "Spin–orbit coupling is left out, which can move the gradients at and beside In. In our tests it moved some heavy elements' by next to nothing, and Bi's in Bi₂Se₃ by over half.", "The gradient at Pd is what is left of large parts that cancel. In our repeats of gradients over 0.3 × 10²¹ V/m² that passed our other checks, our DFT code's and VASP's sizes differed by over a quarter at 3 of 36 sites of Pd and 12 of 55 of Pt.", "The gradients are those of the magnetic state, whose order, uneven filling of the orbitals or slight distortion can give a site a gradient or an asymmetry that the structure's symmetry forbids. Where it makes a site's atoms differ, the largest is given. An NQR line leaves out the hyperfine field of that order, which would split it.", "The remaining notes are on the crystal's structure and ground state.", "r²SCAN puts the magnetic metals Cr, Fe and Co too low in energy beside many of their compounds, so one that has been made can seem unstable, most of all where that element is among its competing phases.", "r²SCAN can give a metal moments that are too large, or that the real one lacks, and can choose the wrong order."], "caution": "Some of these results are doubtful; see the notes after them.", "structure": {"cell": {"a": 4.547, "c": 6.476}, "sites": [["Zr", "2g", 0, 0.5, 0.2474], ["Fe", "1a", 0, 0, 0], ["Pd", "1c", 0.5, 0.5, 0.5], ["Cu", "1b", 0.5, 0.5, 0], ["Cu", "1d", 0, 0, 0.5], ["In", "2g", 0, 0.5, 0.7592]], "relaxed_in": "r²SCAN", "starting_structure": "a calculated one from the Open Quantum Materials Database"}, "values": {"sites": {"Zr": {"Vzz_1e21_V_per_m2": -0.66, "asymmetry": 0.13, "isotope": "91Zr", "quadrupole_coupling_size_MHz": 2.82, "highest_NQR_line_MHz": 0.843}, "Fe": {"Vzz_1e21_V_per_m2": 0.35, "asymmetry": 0.0}, "Pd": {"Vzz_1e21_V_per_m2": -0.84, "asymmetry": 0.0, "isotope": "105Pd", "quadrupole_coupling_size_MHz": 13.4, "highest_NQR_line_MHz": 4.01}, "Cu1": {"Vzz_1e21_V_per_m2": 0.84, "asymmetry": 0.0, "Vzz_axis": "along c", "isotope": "63Cu", "quadrupole_coupling_size_MHz": 4.45, "highest_NQR_line_MHz": 2.22}, "Cu2": {"Vzz_1e21_V_per_m2": -0.74, "asymmetry": 0.0, "Vzz_axis": "along c", "isotope": "63Cu", "quadrupole_coupling_size_MHz": 3.93, "highest_NQR_line_MHz": 1.97}, "In": {"Vzz_1e21_V_per_m2": -1.83, "asymmetry": 0.41, "isotope": "115In", "quadrupole_coupling_size_MHz": 34.2, "highest_NQR_line_MHz": 5.62}}}, "ground_state": {"method": "r²SCAN", "program": "our DFT code", "energy_above_hull_meV_per_atom": 54, "magnetic_order": "antiferromagnetic"}, "notes_on_the_results": {"notes": ["At Cu1, a coarser mesh of k-points changes the gradient by 9%.", "At Cu2, a coarser mesh of k-points changes the gradient by 8%.", "By Löwdin's projections, Cu1's d orbitals hold 9.70 electrons, and dxy + dx²−y² − (dxz + dyz)/2 − dz² is −0.01, with z along the axis of Vzz; Cu2's d orbitals hold 9.71 electrons, and dxy + dx²−y² − (dxz + dyz)/2 − dz² is +0.01, with z along the axis of Vzz. These counts move charge from anions to cations, so they compare only between sites with like neighbours, and to about 0.03 electron. A positive imbalance makes Vzz more positive, but uneven p orbitals, which aren't counted, often outweigh it.", "At Zr, Fe, Pd and In, a coarser mesh of k-points may change the gradient by up to a quarter, or by 0.04 × 10²¹ V/m² where it is small."]}, "run_times": {"this_property": ["Our DFT code, r²SCAN single point with electric field gradients, 2 runs (16 atoms, spin-polarised): 43 s (320 k-points) and 1.9 min (686 k-points) on 16 vCPUs (Intel Xeon).", "Our DFT code, r²SCAN single point (16 atoms, 320 k-points, spin-polarised): 32 s on 16 vCPUs (AMD EPYC).", "Together these used 50 vCPU-minutes."]}}